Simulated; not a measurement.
{"step": "H2O* → OH* + H*", "face": "Rh(211)", "about": "Part of a network of reactions for the thermal atomic layer deposition of Rh on itself. The slab was cut from the crystal at rev-vdW-DF2's lattice (a = 3.811 Å), and is 8.4 Å thick, with its lowest 50% of atoms held. It has (111) terraces three atoms wide, between (100) steps. In rev-vdW-DF2's tests of this slab with Cl, CO and an adatom, a finer k-mesh than the energies' moved an energy of adsorption by up to 0.02 eV (1.3%), a wider cell (where the site was the same) by 0.006 eV (0.4%), and more held layers by 0.03 eV (1.7%), where the percentages are of those energies' mean size. The clean slab has no moment in rev-vdW-DF2, but r²SCAN+rVV10 has a magnetic state that is 2 meV an atom lower, which isn't used.", "method": "Plane-wave PAW DFT in our DFT code. rev-vdW-DF2 made the structures and vibrations, from starts that learned potentials proposed, and r²SCAN+rVV10, optB88-vdW and RPBE are single points on those structures. optB88-vdW is close kin to rev-vdW-DF2, so their agreement shows little, and RPBE has no dispersion, so it binds large fragments too weakly. A star marks what is adsorbed. Each fragment is alone in its cell on a clean face, where a film that grows is crowded and rough. Energies are electronic, with no zero-point energy unless they say so. The slab is Rh72, with its lowest 36 atoms held, in a cell of 1.07 nm² by 25 Å, with a dipole correction. Its k-mesh is 2×2 shifted for structures and 3×3 for energies, which are extrapolated from a Gaussian smearing of 0.2 eV. Each energy had a search for lower electronic states. rev-vdW-DF2's also tested for a magnet, and the other methods have spin only where it found one. Wavenumbers are with the slab held still, so by the reduced mass the stretch of a bond to one of its atoms is too low, by up to about half where that atom is much the lighter. Reactants and products are each at their lowest found, and apart, from runs that aren't among those timed here. Free molecules and solids were relaxed in rev-vdW-DF2 too, in cells and meshes of their own, and each method has one cutoff for them and the slab. Atoms count as bonded within 1.22 times the sum of their covalent radii plus 0.1 Å, and hollows of different stacking aren't told apart.", "search": "The learned potential PET-MAD began 18 scans and 40 guesses with the bonds half made, and refined the lowest, which it also tried at 24 other places. Another learned potential climbed from 32 copies of the lowest tops. DFT tried 3 of the lowest paths, and a lower one may exist. Moves between sites and conformers are taken to be faster than the step. One calculator jumped between all these structures, which is the likely cause of any warning on its trajectory's energy.", "known_errors": ["Against 15 barriers of small molecules on Ru, Rh, Ir and NiAl, derived from measurements (three are those of functionals that match molecular beams, one of them RPBE), the mean absolute error was 0.41 eV (46% of the mean size) in rev-vdW-DF2, 0.50 (55%) in r²SCAN+rVV10, 0.35 (39%) in optB88-vdW and 0.16 (18%) in RPBE. On average rev-vdW-DF2 put the 7 from the gas 0.56 eV (77%) too low, the 5 splittings on the surface 0.29 eV (31%) too low and the 3 recombinations 0.28 eV (22%) too high. In rev-vdW-DF2, 29 differences between them of over 0.2 eV (0.87 on average) were 58% off, and 86% had the right sign. So rev-vdW-DF2 missed our pass mark (0.2 eV and 25%, with differences under 50% off and 85% right in sign). RPBE met it. Trends between faces are barely tested. No measured case had a halogen, a precursor or a large ligand, or was on Mo or a silicide.", "A random 162 steps were searched again on PET-MAD alone, about three times as hard and from another seed. In rev-vdW-DF2 its top was over 0.1 eV lower (about 14% of a typical barrier) in 24, and that much higher in 11. Only 10 of the lower ones were converged saddles that lead to the products, and those were at most 0.5 eV lower.", "As a test of the program alone, VASP made r²SCAN+rVV10 single points on the same structures for 1099 steps of smaller fragments without spin. Its barriers differed from our DFT code's by a mean 0.004 eV (0.6% of their mean size), and by at most 0.03."], "outcome": "The top is a saddle that was converged on DFT's forces, with a negative curvature along its mode. DFT relaxations from its two sides gave the structures before and after it. Those could stop at 0.05 eV/Å, so either may be a shelf and no true minimum.", "top_above_the_reactants_eV": {"rev-vdW-DF2": 0.64, "r²SCAN+rVV10": 0.65, "optB88-vdW": 0.69, "RPBE": 0.86, "range": "0.22 eV, 31% of their mean size (0.05 eV without RPBE)"}, "top_above_the_free_molecule_eV": {"rev-vdW-DF2": -0.01, "r²SCAN+rVV10": -0.15, "optB88-vdW": 0.04, "RPBE": 0.63, "range": "0.78 eV, 376% of their mean size (0.19 eV without RPBE)", "signs": "differ"}, "reaction_energy_eV": {"rev-vdW-DF2": -0.49, "r²SCAN+rVV10": -0.58, "optB88-vdW": -0.49, "RPBE": -0.4, "range": "0.18 eV, 37% of their mean size (0.09 eV without RPBE)", "signs": "agree"}, "rates": {"about": "By transition-state theory, at kT/h over the highest in free energy of the top and the two sides, with no tunnelling, diffusion or count of equivalent paths. Where two fragments meet, a constant is per site, and is to be multiplied by both coverages. The adsorbate's atoms vibrate harmonically on a rigid slab, with imaginary modes and those under 50 cm⁻¹ raised to that, which understates the entropy of what is loosely bound.", "°C": [200, 300, 400], "forward": {"rev-vdW-DF2_zero_point_change_to_the_top_eV": -0.23, "rev-vdW-DF2_prefactor_over_the_top_at_300_°C_per_s": "4.7e+11", "log10_rate_constant_per_s": {"rev-vdW-DF2": [7.2, 8.0, 8.6], "r²SCAN+rVV10": [7.1, 8.0, 8.5], "optB88-vdW": [6.6, 7.5, 8.2], "RPBE": [4.8, 6.1, 6.9], "range": [2.4, 1.9, 1.7], "range_without_RPBE": [0.6, 0.5, 0.4]}}, "backward": {"rev-vdW-DF2_zero_point_change_to_the_top_eV": -0.11, "rev-vdW-DF2_prefactor_over_the_top_at_300_°C_per_s": "1.1e+13", "log10_rate_constant_per_s": {"rev-vdW-DF2": [2.1, 4.1, 5.5], "r²SCAN+rVV10": [1.0, 3.2, 4.7], "optB88-vdW": [1.5, 3.6, 5.1], "RPBE": [0.7, 2.9, 4.5], "range": [1.4, 1.2, 1.0], "range_without_RPBE": [1.1, 0.9, 0.8]}}, "from_the_gas": {"about": "Of an ideal gas that is trapped at every collision, and then either leaves or takes this step, on 15 sites a nm².", "collisions_per_site_and_s_at_10_Pa": [19000.0, 17000.0, 16000.0], "log10_chance_per_collision": {"rev-vdW-DF2": [-1.1, -1.3, -1.4], "r²SCAN+rVV10": [-0.2, -0.4, -0.5], "optB88-vdW": [-1.7, -1.8, -1.8], "RPBE": [-8.0, -7.0, -6.2], "range": [7.8, 6.6, 5.7], "range_without_RPBE": [1.5, 1.4, 1.3]}}}, "in_rev-vdW-DF2": {"apart": {"H2O*": "O to 1 Rh", "H*": "H to 2 Rh", "OH*": "O to 2 Rh"}, "along_the_path": {"before": {"eV_against_the_top_on_the_structures_mesh": -0.54, "parting_O1–H2_Å": 0.99, "bonded": "no bond to the slab"}, "top": {"eV_against_the_top_on_the_structures_mesh": 0.0, "parting_O1–H2_Å": 1.38, "bonded": "O to 2 Rh"}, "after": {"eV_against_the_top_on_the_structures_mesh": -0.98, "parting_O1–H2_Å": 3.13, "bonded": "O to 2 Rh; H to 3 Rh"}}, "at_the_top": {"bonds_to_the_slab_Å": {"O1–Rh(s)": [2.19, 2.19]}, "own_bonds_Å": {"O1–H3": 0.98}, "bader_charge_e": -0.27, "bader_charges_e": {"O1": -1.04, "H2": 0.21, "H3": 0.56}, "work_function_eV": {"clean": 5.15, "with_it": 4.78}, "d_band_centre_of_the_bonded_atoms_when_clean_eV": -1.59, "largest_move_of_a_slab_atom_Å": 0.06, "wavenumbers_cm-1": "1270i 171 217 311 349 521 524 893 3565", "structure_Å": "O1 0.00 0.00 1.08; H2 0.66 0.77 0.15; H3 0.16 0.19 2.03; Rh(s) -1.93 -0.17 0.05; Rh(s) 0.22 -1.92 0.05"}}, "notes": ["No barrier was sought between the gas and its adsorbed state."], "run_times": ["a search for a fragment's poses with the learned potential PET-MAD (75 atoms): 147 s on 16 vCPUs (AMD EPYC).", "a search for a step's saddles with the learned potential PET-MAD (75 atoms): 1,135 s on 16 vCPUs (Intel Xeon).", "rev-vdW-DF2 search for a saddle and its ends in our DFT code, with the learned potential PET-MAD choosing the steps (75 atoms): 1,062 s on 16 vCPUs (AMD EPYC).", "rev-vdW-DF2 relaxation of a slab in our DFT code (72 atoms): 34 s on 16 vCPUs (AMD EPYC).", "rev-vdW-DF2 single point on a slab in our DFT code, with a search for lower electronic states, 3 runs (72 to 75 atoms): 25 to 363 s each on 16 vCPUs (AMD EPYC).", "r²SCAN+rVV10 single point on a slab in our DFT code, with a search for lower electronic states, 2 runs (72 to 75 atoms): 122 to 624 s each on 16 vCPUs (AMD EPYC, Intel Xeon).", "optB88-vdW single point on a slab in our DFT code, with a search for lower electronic states, 2 runs (72 to 75 atoms): 38 to 239 s each on 16 vCPUs (AMD EPYC, Intel Xeon).", "RPBE single point on a slab in our DFT code, with a search for lower electronic states, 2 runs (72 to 75 atoms): 29 to 44 s each on 16 vCPUs (AMD EPYC).", "searches for saddles and their ends with a learned potential, and not DFT (75 atoms): 23 s on one shared H100.", "rev-vdW-DF2 force constants of an adsorbate by finite differences in our DFT code (75 atoms): 683 s on 16 vCPUs (Intel Xeon)."]}